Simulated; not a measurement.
{"formula": "LaAlO3", "space_group": "R-3c", "property": "a dopant's or impurity's charge states, levels and formation energy", "of": {"defect": "interstitial Pt"}, "series": ["Guests between the atoms in LaAlO3 (R-3c)", "Pt between the atoms in different crystals"], "results": {"r²SCAN": {"method": {"name": "r²SCAN supercell at one k-point, searched from several starting structures in PBEsol, corrected for its size, and set against HSE06's band edges", "program": "VASP 6.6.1 for the supercells and the alignment of the band edges, and our DFT code for the host's permittivities, gap in HSE06 and competing phases, with our own scripts for the search, the relaxations and the size correction", "known_error": "As it's run here, against 10 measured levels of interstitials (all in Si or Ge), this method was 0.08 eV off on average, or 7% of the gap (18% at worst), where guessing mid-gap is 27% off. Any that it didn't find in the gap (2) count as at its edge. That passed our mark. As it's run here, against 33 measured levels of 4d and 5d metals on a site (21 in Si or Ge), this method was 0.18 eV off on average, or 14% of the gap (35% at worst), and mostly too high, where guessing mid-gap is 26% off. Any that it didn't find in the gap (5) count as at its edge. That passed our mark. The tests of the method as it's run here weren't blind: the calculation, and our rules for which values count, were refined after results on those cases had been seen, though nothing was fitted to them. Formation energies were checked only for 8 interstitial 3d metals in Si, and were 0.43 eV (16%) from measured ones on average, and mostly too low.", "formation_energies": "They are VASP's, all lowered by 0.12 eV, which is our DFT code's difference from it on single points at a charge of +2, each with its own elements. That is because VASP's PAW files here are lighter."}, "values": {"host_band_gap_in_HSE06_eV": 5.32, "stable_charges": [3, 2, 0], "further_charges_may_be_stable": true, "transition_levels": [{"charges": "+3/+2", "above_valence_band_eV": 0.42, "below_conduction_band_eV": 4.9}, {"charges": "+2/0", "above_valence_band_eV": 3.54, "below_conduction_band_eV": 1.78}], "formation_energy_with_fermi_level_at_valence_band_top_eV": {"+4": 2.5, "+3": 1.58, "+2": 2.0, "+1": 5.67, "0": 9.09}, "formation_energy_with_fermi_level_in_mid_gap_eV": 7.32, "growth_for_these_energies": {"favours_the_defect": "most", "chemical_potentials_from_elements_at_0_K_eV": {"Pt": 0.0}, "in_equilibrium_with": ["elemental Pt"]}, "unpaired_electrons": {"+3": 1, "+2": 0, "0": 0}, "capture_of_a_carrier": {"charge_before": 0, "captures": "hole", "zero_phonon_line_eV": 3.42, "relaxation_energy_eV": 2.22, "mean_phonon_energy_meV": 25, "huang_rhys_factor": null, "classical_barrier_to_nonradiative_capture_eV": 0.16, "emission_peak_if_radiative_eV": 1.19, "emission_width_at_300_K_eV": 0.83}}, "bader_charges": {"method": "Bader's partition of r²SCAN's density in our DFT code, on VASP's structures and spins, in units of e. They are usually much smaller than formal charges.", "by_the_cell's_charge": {"+3": {"guest": 0.88, "nearest_neighbours": [{"element": "O", "count": 4, "mean_charge": -1.33, "in_the_perfect_crystal": -1.58}]}, "+2": {"guest": 0.77, "nearest_neighbours": [{"element": "O", "count": 4, "mean_charge": -1.39, "in_the_perfect_crystal": -1.58}]}, "0": {"guest": -0.2, "nearest_neighbours": [{"element": "Al", "count": 1, "mean_charge": 2.55, "in_the_perfect_crystal": 2.6}, {"element": "O", "count": 2, "mean_charge": -1.35, "in_the_perfect_crystal": -1.58}]}}}, "second_code": {"method": "Our DFT code repeated the stable states in r²SCAN as single points on VASP's structures and spins, with its own PAW files and its own energies of the elements. It then searched each for a lower electronic state, with the spin free and the atoms held. The structures, the band edges, any change in a larger supercell and any hydrogen-like estimate are taken from the first calculation, so those aren't checked.", "levels_above_valence_band": {"(+3/+2)": {"VASP_eV": 0.42, "dft_eV": 0.45, "difference_as_percent_of_the_gap": 0.4}, "(+2/0)": {"VASP_eV": 3.54, "dft_eV": 3.57, "difference_as_percent_of_the_gap": 0.5}}, "formation_energy_from_the_elements_in_mid_gap": {"VASP_eV": 7.45, "dft_eV": 7.32, "difference_as_percent": -1.7}, "search_by_charge": {"+3": "It found no state more than 0.05 eV lower.", "+2": "It found no state more than 0.05 eV lower.", "0": "It found no state more than 0.05 eV lower."}}, "g0w0": {"method": "Our DFT code ran G₀W₀ from r²SCAN, without spin–orbit coupling, on the host's own cell, with a k-mesh of 3×3×3, and on the defect's closed shells, with the supercell's 80 sites and one k-point. A closed shell's quasiparticle gives the level with the atoms held, and our own code corrects that for the cell's size, taking its charge as a point. VASP's energy of the relaxation that follows is added where an electron leaves, and subtracted where one arrives. A level that takes several electrons at once is the mean of its steps. These levels weren't converged in the cell's size or checked against measurements, and a d or f level can depend strongly on the functional from which G₀W₀ starts.", "host's_gap_eV": 5.89, "levels": {"(+2/0)": {"r²SCAN's_level_as_percent_of_HSE06's_gap": 67, "G₀W₀'s_level_above_its_valence_band_eV": 3.55, "as_percent_of_its_gap": 60, "steps": [{"from_charge": 2, "to_charge": 1, "G₀W₀'s_level_with_the_atoms_held_eV": 5.08, "r²SCAN's_relaxation_energy_eV": 1.32}, {"from_charge": 0, "to_charge": 1, "G₀W₀'s_level_with_the_atoms_held_eV": 1.12, "r²SCAN's_relaxation_energy_eV": 2.22}]}}}}, "HSE06": {"method": {"name": "HSE06 supercell at one k-point, with the atoms relaxed from where r²SCAN left them after a search in PBEsol, and corrected for its size", "program": "Our DFT code, after the semilocal runs in VASP 6.6.1, with our own scripts for the search, the relaxations and the size correction", "known_error": "As it's run here, against 9 measured levels of interstitials (all in Si or Ge), this method was 0.13 eV off on average, or 12% of the gap (28% at worst), where guessing mid-gap is 26% off. Any that it didn't find in the gap (2) count as at its edge. That missed our pass mark, since it lacked over a fifth of the levels. It gave no value for 1 more. As it's run here, against 33 measured levels of 4d and 5d metals on a site (21 in Si or Ge), this method was 0.12 eV off on average, or 10% of the gap (32% at worst), and mostly too high, where guessing mid-gap is 26% off. Any that it didn't find in the gap (6) count as at its edge. That passed our mark. The tests of the method as it's run here weren't blind: the calculation, and our rules for which values count, were refined after results on those cases had been seen, though nothing was fitted to them."}, "values": {"host_band_gap_eV": 5.48, "stable_charges": [2, 0], "further_charges_may_be_stable": true, "transition_levels": [{"charges": "+2/0", "above_valence_band_eV": 3.59, "below_conduction_band_eV": 1.89}]}}, "DD-RSH-CAM": {"method": {"name": "DD-RSH-CAM supercell at one k-point, with the atoms relaxed from where r²SCAN left them after a search in PBEsol, and corrected for its size", "program": "Our DFT code, after the semilocal runs in VASP 6.6.1, with our own scripts for the search, the relaxations and the size correction", "known_error": "As it's run here, against 9 measured levels of interstitials (all in Si or Ge), this method was 0.23 eV off on average, or 20% of the gap (54% at worst), and mostly too high, where guessing mid-gap is 26% off. Any that it didn't find in the gap (2) count as at its edge. That missed our pass mark, since it lacked over a fifth of the levels. It gave no value for 1 more. As it's run here, against 31 measured levels of 4d and 5d metals on a site (21 in Si or Ge), this method was 0.17 eV off on average, or 13% of the gap (32% at worst), and mostly too high, where guessing mid-gap is 25% off. Any that it didn't find in the gap (6) count as at its edge. That passed our mark. It gave no value for 2 more. The tests of the method as it's run here weren't blind: the calculation, and our rules for which values count, were refined after results on those cases had been seen, though nothing was fitted to them."}, "values": {"host_band_gap_eV": 6.42, "stable_charges": [4, 3, 2, 0], "further_charges_may_be_stable": true, "transition_levels": [{"charges": "+4/+3", "above_valence_band_eV": 0.19, "below_conduction_band_eV": 6.23}, {"charges": "+3/+2", "above_valence_band_eV": 0.5, "below_conduction_band_eV": 5.91}, {"charges": "+2/0", "above_valence_band_eV": 4.27, "below_conduction_band_eV": 2.14}]}}}, "agreement": "The functionals r²SCAN, HSE06 and DD-RSH-CAM agree that this defect can turn positive (a donor level), but not on its charges: in r²SCAN it is stable at a charge of +3, +2 and 0; in HSE06 at +2 and 0; in DD-RSH-CAM at +4, +3, +2 and 0. A level counts here however deep it is, and needn't dope the crystal. Further charges may be stable in each. Of the levels that can be compared, (+2/0) differs most: r²SCAN, HSE06 and DD-RSH-CAM put it 67%, 66% and 67% of the way up their gaps, and differ by 1% of the gap. These results aren't independent: the hybrids start from r²SCAN's structures and spins, or from each other's, and try no other charge, and r²SCAN takes HSE06's band edges.", "formation_energy_from_the_elements_in_mid_gap": {"about": "The guest comes from its element at 0 K, and any atom that it replaces returns to its own, so no compound limits their chemical potentials. The Fermi level is in the middle of HSE06's gap, and each method has its own lowest charge there. The elements have r²SCAN's structures and magnetic orders in each method, but for weak moments and moves worth under 0.05 eV, and any change that r²SCAN found in a larger supercell is added in each. Unless it's noted otherwise, the r²SCAN and rev-vdW-DF2 values are VASP's, shifted by our DFT code's difference from it on single points in r²SCAN. The HSE06 value comes from the same code and supercells as its levels, with no dispersion forces. The rev-vdW-DF2 value comes from single points in VASP on r²SCAN's structures and spins, at each charge within 0.5 eV of the lowest in r²SCAN. HSE06's and rev-vdW-DF2's formation energies haven't been checked against measurements. HSE06's value rests on elemental Pt, and a hybrid is poorly suited to a metal with partly filled d bands.", "r²SCAN": {"program": "VASP, shifted towards our DFT code", "charge": 2, "energy_eV": 7.32}, "HSE06": {"program": "our DFT code", "charge": 2, "energy_eV": 7.08, "by_charge_with_fermi_level_at_valence_band_top_eV": {"+2": 1.61, "0": 8.78}}, "rev-vdW-DF2": {"program": "VASP, shifted towards our DFT code", "charge": 2, "energy_eV": 7.51}, "agreement": {"on_the_sign": "they agree", "spread_eV": 0.43, "spread_as_percent_of_the_mean_size": 6}}, "explaining_quantities": {"about": "These are for the first supercell, and the charges that came out stable, except those whose energy is only an estimate. Each functional relaxes from the last one's structure, and stops once it's predicted to gain under 8 meV more (16 in r²SCAN, after its first step), so distances may be a few hundredths of an Å off its own minimum, or still the last one's. One k-point can split bonds that should be equal, by as much as 6% for a soft centre in a narrow gap, and so a splitting of that size doesn't show a real distortion. A guest's move off its site may be false too. Orbitals are Kohn–Sham ones at the supercell's one k-point, which misses the band edges, and count from that functional's own valence-band top with no correction for the cell's charge, so they aren't transition levels. The nearest atoms needn't all be bonded.", "host_band_edges_on_r²SCAN's_structure_with_the_mean_potentials_aligned": {"r²SCAN": {"valence_band_top_eV": 0.0, "conduction_band_bottom_eV": 4.39}, "HSE06": {"valence_band_top_eV": -0.78, "conduction_band_bottom_eV": 4.54}}, "host_static_permittivity_in_r²SCAN_principal_values": [26.1, 26.1, 29.2], "r²SCAN": {"moments_and_shares": "within VASP's atomic spheres", "by_charge": {"+3": {"nearest_atoms_Å": {"O": [1.96, 1.95, 1.99, 1.99]}, "largest_move_of_a_host_atom_Å": 0.67, "the_cell's_moment_μB": 1, "moment_on_the_guest_μB": 0.16, "highest_filled_orbital": {"eV": -0.17, "percent_on_the_guest": 1}, "lowest_empty_orbital": {"eV": -0.05, "percent_on_the_guest": 19}}, "+2": {"nearest_atoms_Å": {"O": [2.0, 2.0, 2.0, 2.0]}, "largest_move_of_a_host_atom_Å": 0.65, "the_cell's_moment_μB": 0, "highest_filled_orbital": {"eV": -0.09, "percent_on_the_guest": 20}, "lowest_empty_orbital": {"eV": 3.64, "percent_on_the_guest": 54}}, "0": {"nearest_atoms_Å": {"O": [1.92, 2.02, 2.54], "Al": [2.2]}, "largest_move_of_a_host_atom_Å": 1.15, "the_cell's_moment_μB": 0, "highest_filled_orbital": {"eV": 1.08, "percent_on_the_guest": 44}, "lowest_empty_orbital": {"eV": 4.76, "percent_on_the_guest": 3}}}}, "HSE06": {"moments_and_shares": "Hirshfeld's and Voronoi's, in our DFT code", "by_charge": {"+2": {"nearest_atoms_Å": {"O": [1.98, 1.98, 1.98, 1.98]}, "largest_move_of_a_host_atom_Å": 0.66, "the_cell's_moment_μB": 0, "highest_filled_orbital": {"eV": -0.05, "percent_on_the_guest": 17}, "lowest_empty_orbital": {"eV": 5.2, "percent_on_the_guest": 44}}, "0": {"nearest_atoms_Å": {"O": [1.92, 2.01, 2.54], "Al": [2.2]}, "largest_move_of_a_host_atom_Å": 1.14, "the_cell's_moment_μB": 0, "highest_filled_orbital": {"eV": 1.28, "percent_on_the_guest": 36}, "lowest_empty_orbital": {"eV": 5.87, "percent_on_the_guest": 2}}}}, "DD-RSH-CAM": {"moments_and_shares": "Hirshfeld's and Voronoi's, in our DFT code", "by_charge": {"+4": {"nearest_atoms_Å": {"O": [1.83, 1.99, 1.99, 1.99, 1.99]}, "largest_move_of_a_host_atom_Å": 0.86, "the_cell's_moment_μB": 0, "highest_filled_orbital": {"eV": -0.18, "percent_on_the_guest": 0}, "lowest_empty_orbital": {"eV": 3.97, "percent_on_the_guest": 38}}, "+3": {"nearest_atoms_Å": {"O": [1.88, 1.9, 1.97, 1.97]}, "largest_move_of_a_host_atom_Å": 0.7, "the_cell's_moment_μB": 1, "moment_on_the_guest_μB": 0.29, "highest_filled_orbital": {"eV": -0.14, "percent_on_the_guest": 1}, "lowest_empty_orbital": {"eV": 2.12, "percent_on_the_guest": 27}}, "+2": {"nearest_atoms_Å": {"O": [1.98, 1.98, 1.98, 1.98]}, "largest_move_of_a_host_atom_Å": 0.66, "the_cell's_moment_μB": 0, "highest_filled_orbital": {"eV": -0.09, "percent_on_the_guest": 14}, "lowest_empty_orbital": {"eV": 6.39, "percent_on_the_guest": 5}}, "0": {"nearest_atoms_Å": {"O": [1.91, 2.01, 2.57], "Al": [2.18]}, "largest_move_of_a_host_atom_Å": 1.13, "the_cell's_moment_μB": 0, "highest_filled_orbital": {"eV": 1.47, "percent_on_the_guest": 38}, "lowest_empty_orbital": {"eV": 6.9, "percent_on_the_guest": 2}}}}}, "structure": {"host": {"relaxed_in": "r²SCAN", "relaxed_by": "our DFT code", "cell": {"a": 5.369, "c": 13.111}, "sites": [["La", "6a", 0, 0, 0.25], ["Al", "6b", 0, 0, 0], ["O", "18e", 0.47, 0, 0.25]], "starting_structure": "a measured one from the Crystallography Open Database"}, "defect_in_r²SCAN": {"supercell_vectors_Å": [[-5.369, 3.1, 8.74], [-5.369, -3.1, -8.74], [0.0, -6.199, 8.74]], "the_16_nearest_atoms_from_the_guest_by_charge_Å": {"+3": [["O", -1.43, 0.78, -1.08], ["O", 1.42, -0.79, 1.09], ["O", 0.09, -1.58, -1.21], ["O", -0.1, 1.57, 1.22], ["La", 1.8, 1.07, -1.46], ["La", -1.82, -1.08, 1.47], ["Al", -1.4, -0.82, -2.26], ["Al", 1.39, 0.81, 2.26], ["Al", 1.37, -2.43, 0.01], ["Al", -1.38, 2.42, 0.0], ["O", 0.12, 2.99, -1.06], ["O", -0.13, -3.0, 1.07], ["O", 2.58, 1.65, 1.02], ["O", -2.59, -1.65, -1.01], ["O", -0.08, 0.12, -3.3], ["O", 0.07, -0.13, 3.31]], "+2": [["O", -1.46, 0.79, -1.11], ["O", 1.45, -0.79, 1.11], ["O", 0.08, -1.59, -1.21], ["O", -0.08, 1.59, 1.21], ["La", 1.8, 1.06, -1.46], ["La", -1.8, -1.06, 1.46], ["Al", 1.39, 0.8, 2.25], ["Al", -1.39, -0.8, -2.25], ["Al", 1.38, -2.4, 0.01], ["Al", -1.38, 2.4, -0.01], ["O", 0.12, 2.99, -1.07], ["O", -0.13, -2.99, 1.07], ["O", 2.6, 1.66, 1.02], ["O", -2.6, -1.66, -1.02], ["O", 0.06, -0.12, 3.3], ["O", -0.07, 0.12, -3.3]], "0": [["O", -1.84, -0.35, 0.43], ["O", 1.99, -0.32, 0.15], ["Al", 0.65, -1.3, 1.65], ["O", -0.85, 1.38, -1.95], ["La", 0.58, 2.48, 0.18], ["La", 0.53, -1.14, -2.29], ["Al", -2.4, 0.59, -1.0], ["O", 0.44, -2.67, 0.33], ["O", 0.76, 0.34, 2.61], ["O", -2.1, -0.99, -2.04], ["O", 1.92, 1.27, -2.13], ["O", -2.4, 2.16, 0.08], ["O", -0.7, -1.87, 2.61], ["La", -2.18, 0.58, 2.46], ["Al", 3.19, 0.55, -0.93], ["La", -2.16, -2.62, 0.16]]}}}, "notes": {"on all the methods": ["Charges from +4 to 0 were calculated, in a supercell of 80 atoms whose images lie 10.7 Å apart. There, at one mean-value k-point, away from Γ, VASP relaxed 71 defect structures with PBEsol, and then, with r²SCAN, the best at each charge that the defect held. A relaxation stops, often at its first step in the second functional, once it is predicted to gain under 4 meV more in the first or 8 meV in the second (16 after its first step), and that gain is counted. One that runs out of steps may have up to 50 meV left. The size correction (after Kumagai and Oba) uses a static permittivity of 26 to 29 by axis. Of the structures in PBEsol, 48 began from random places, at charges of +3, +2, +1 and 0. Where PBEsol left other forms near the best there, the lowest few were relaxed in r²SCAN too. Last, eight in PBEsol began from the best structure of a nearby charge. That stage found no clearly lower state that is counted.", "With r²SCAN, VASP also ran the states that are stable or nearly so in a larger supercell, of 200 atoms whose images lie 14.2 Å apart, but at a charge of +3, a carrier that was held in the first cell didn't stay localised there by our test, which can be too strict. So they all keep the first cell's energies, of which that state's is less sure than usual.", "Only its likeliest places and some random ones were calculated, so a lower one may have been missed.", "A guest that takes a host atom's site, and leaves that atom between the others, can count as this defect too, but the search often misses such forms. The values aren't compared with those of the two as separate defects, which may cost less.", "Only the nearest neighbours are listed, so longer bonds may be left out.", "Every value leaves out spin–orbit coupling, which in r²SCAN hardly changes the host's gap. It is strong in the 5d shell of Pt, so any level or spin that involves that shell is less sure.", "The host was relaxed with its symmetry kept. On a coarser k-mesh that both codes took, VASP's gap with the supercell's PAW files differs from our DFT code's in HSE06 by +0.005 eV (+0.1%), and in DD-RSH-CAM by +0.012 eV (+0.2%).", "DD-RSH-CAM's share of exact exchange comes from the electronic permittivity in r²SCAN, and wasn't made self-consistent. Fitted to the screening in the random-phase approximation on r²SCAN's bands, its inverse range is 1.53 Å⁻¹.", "The search can still miss a lower structure. In 91 settled defects of a random sample, twelve further random starting structures at each charge that they held lowered the least energy at some Fermi level by over 0.1 eV in 11, in r²SCAN's first supercell. The median of those falls was 0.4 eV (17% of the gap), and the largest 1.9 eV. Counting unstable charges too, 27 of 424 states fell by over 0.1 eV. This record's values include no such further random structures.", "To scale any error here, 0.1 eV is 1.9% of this crystal's gap in HSE06. The tests and other runs of ours that the methods' notes cite mostly used earlier builds of the programs."], "on r²SCAN": ["Aligned by the mean electrostatic potential, HSE06's valence-band top lies 0.78 eV below r²SCAN's, and its conduction-band bottom 0.14 eV above r²SCAN's, whose gap is 4.39 eV with the supercell's settings. Unless it is said below, a deep level stays put while those edges move, so its depth changes by that edge's shift.", "The level (+2/0) takes more than one electron at once (negative U), and there the charge +1 lies 0.13 eV higher.", "At a charge of +3, with one unpaired electron and 44% of the atoms' spin on one Pt and two O, it has 4 O at 1.95 to 1.99 Å. At a charge of +2, it has 4 O at 2.00 Å. At a charge of 0, it has 2 O at 1.92 to 2.02 Å and 1 Al at 2.20 Å, and one O atom has moved 1.2 Å away from it.", "At a charge of 0 the defect can capture a hole from the valence-band top, which frees 3.42 eV. The atoms then move, by 18.4 amu^½ Å in mass-weighted distance, and give 2.22 eV to phonons, so the emission peaks at 1.19 eV. Of that relaxation, 0.34 eV is the correction for the cell's size, mostly for the ions' polarisation beyond it. The motion and its forces are only those within the cell. By the forces that set off that motion, the phonons' mean energy is 25 meV. That makes the band 0.55 eV wide at half its height in the cold, and 0.83 eV at 300 K. The two states' parabolas cross 0.16 eV up, which is the classical barrier to capture without light. Any error in HSE06's gap passes into these energies. This capture is at the level (+1/0), 3.42 eV above the valence-band top and 1.90 eV below the conduction-band bottom. That isn't among the levels above, since the state at a charge of +1 misses being stable by 0.13 eV where it comes nearest. In that state, with one unpaired electron and 58% of the atoms' spin on one Pt, it has 4 O at 2.04 to 2.21 Å. Stiff modes rule the phonons' mean energy, and far softer ones the atoms' motion, so that Huang–Rhys factor can't be trusted. This isn't the light of a transition within Pt's own d or f shells, which wasn't calculated. The hole is taken from its band's edge, though by this method it first traps itself in this crystal, by 0.36 eV, which would lower the zero-phonon line by as much. In our tests of an earlier version of this method in GaN, emission peaks were 0.15 to 0.9 eV too low, or 4 to 26% of its gap.", "Where Pt has a partly filled d or f shell, its levels are less sure, since r²SCAN misplaces such a shell. Much of the conduction-band bottom lies on La, whose 4f levels r²SCAN misplaces, so the defect's levels are less sure than usual. No run was made at a negative charge, since the search stops where PBEsol shows no level of the defect's own for more electrons, so such a state isn't ruled out.", "At a charge of +4, where it isn't stable, the last carriers may be the band's own, which only so small a cell holds near the defect. The size correction reaches 2.1 eV, so the energy at a charge of +4 is less sure. The level (+3/+2) lies inside r²SCAN's own valence band, and would leave the gap if it moved with that edge to HSE06's. By this method, the last hole at a charge of +3 is bound hardly more deeply, if at all, than one that traps itself in the perfect crystal, which gains 0.36 eV with its self-interaction avoided. So it may belong or pass to the host, and that charge may not be stable. HSE06 often makes so wide a gap too narrow, by a few tenths of an eV or, in the widest, by over 2 eV, so levels may lie further from one edge or both than is given, and one just inside the true gap may be missed. The edges' error also passes into the formation energies of charged states, and of those with a shallow or localised carrier.", "The chemical potentials rest on energies at 0 K in r²SCAN, by our DFT code, of the elements, the host and any competing phases, each relaxed within its symmetry and searched for lower magnetic states in small cells. Those phases were picked from lists of known and predicted crystals by earlier calculations and learned potentials' estimates, so one may have been missed. Unmeasured cells that seem to be only the host with a little of the guest weren't counted."], "on HSE06": ["Our DFT code then relaxed the perfect cell and five of the defect's structures in HSE06, on the same lattice. The perfect cell's atoms moved by up to 0.03 Å, which gained 0.03 eV, and the defect's structures were given the same moves beforehand. The valence-band top and the gap of 5.48 eV are HSE06's by our DFT code for the crystal's own cell, whose atoms were relaxed likewise, but on a k-mesh and with its symmetry kept. That widened the gap by 0.16 eV.", "At each structure's end our DFT code searched for a lower electronic state, with the net spin free. The atoms were held in that search, so it can miss a state that is lower only once they have moved. For the states that count it found none more than 0.03 eV lower.", "As the Fermi level rises through the gap, the defect's charge goes from +2 to 0. (+2/0) lies 3.59 eV above the valence-band top and 1.89 eV below the conduction-band bottom. It takes more than one electron at once (negative U), and there the charge +1 lies 0.16 eV higher. No negative state was found to be stable in the gap.", "Counting from the valence-band top, the study from r²SCAN's energies, in HSE06's gap of 5.32 eV on r²SCAN's structure, has (+3/+2) at 0.42 eV; (+2/0) at 3.54 eV.", "At a charge of +2, it has 4 O at 1.98 Å. At a charge of 0, it has 2 O at 1.92 to 2.01 Å and 1 Al at 2.20 Å, and one O atom has moved 1.1 Å away from it.", "At a charge of +4 it can rearrange, but the best such structure that was found misses being stable by 0.54 eV where it comes nearest: it has 5 O at 1.84 to 2.00 Å, and one La atom has moved 0.9 Å away from it.", "The defect's own relaxation in HSE06 gained 0.07 eV at +4, 0.13 eV at +3, 0.04 eV at +2, 0.02 eV at +1 and 0.04 eV at 0.", "The following capture's numbers are only for information, and aren't settled, since one of its two states isn't counted as stable. At a charge of 0 the defect can capture a hole from the valence-band top, which frees 3.43 eV. The atoms then move, by 18.4 amu^½ Å in mass-weighted distance, and give 2.49 eV to phonons, so the emission peaks at 0.94 eV. Of that relaxation, 0.37 eV is the correction for the cell's size, mostly for the ions' polarisation beyond it. The motion and its forces are only those within the cell. By the forces that set off that motion, the phonons' mean energy is 29 meV, and so the Huang–Rhys factor is 86. That makes the band 0.63 eV wide at half its height in the cold, and 0.89 eV at 300 K. The two states' parabolas cross 0.09 eV up, which is the classical barrier to capture without light. Any error in HSE06's gap passes into these energies. This capture is at the level (+1/0), 3.43 eV above the valence-band top and 2.05 eV below the conduction-band bottom. That isn't among the levels above, since the state at a charge of +1 misses being stable by 0.16 eV where it comes nearest. In that state, with one unpaired electron and 57% of the atoms' spin on one Pt, it has 4 O at 2.05 to 2.19 Å.", "Where Pt has a partly filled d or f shell, its levels are less sure, since its starting structures and spins come from semilocal functionals, and a hybrid too can misplace such a shell. Much of the conduction-band bottom lies on La, whose 4f levels r²SCAN misplaces, so the defect's levels are less sure than usual. No run was made at a negative charge, since the search stops where PBEsol shows no level of the defect's own for more electrons, so such a state isn't ruled out.", "HSE06 often makes so wide a gap too narrow, by a few tenths of an eV or, in the widest, by over 2 eV, so levels may lie further from one edge or both than is given, and one just inside the true gap may be missed."], "on DD-RSH-CAM": ["Our DFT code then relaxed the perfect cell and five of the defect's structures in DD-RSH-CAM, on the same lattice. The perfect cell's atoms moved by up to 0.02 Å, which gained 0.02 eV, and the defect's structures were given the same moves beforehand. The valence-band top and the gap of 6.42 eV are DD-RSH-CAM's by our DFT code for the crystal's own cell, whose atoms were relaxed likewise, but on a k-mesh and with its symmetry kept. That widened the gap by 0.10 eV. DD-RSH-CAM's share of exact exchange falls from 100% at short range to 23% at long range, which is the inverse of the crystal's electronic permittivity, and is half way between at 0.3 Å.", "At each structure's end our DFT code searched for a lower electronic state, with the net spin free. The atoms were held in that search, so it can miss a state that is lower only once they have moved. For the states that count it found none more than 0.03 eV lower.", "As the Fermi level rises through the gap, the defect's charge goes from +4 to +3, then +2, then 0. (+4/+3) lies 0.19 eV above the valence-band top and 6.23 eV below the conduction-band bottom. (+3/+2) lies 0.50 eV above the valence-band top and 5.91 eV below the conduction-band bottom. (+2/0) lies 4.27 eV above the valence-band top and 2.14 eV below the conduction-band bottom. It takes more than one electron at once (negative U), and there the charge +1 lies 0.14 eV higher. No negative state was found to be stable in the gap.", "Counting from the valence-band top, the study from r²SCAN's energies, in HSE06's gap of 5.3 eV, has (+3/+2) at 0.42 eV; (+2/0) at 3.54 eV. That puts (+3/+2) 4.90 eV and (+2/0) 1.78 eV below HSE06's conduction-band bottom.", "At a charge of +4, it has 5 O at 1.83 to 1.99 Å, and one La atom has moved 0.9 Å away from it. At a charge of +3, with one unpaired electron and 70% of the atoms' spin on one O and one Pt, it has 4 O at 1.88 to 1.97 Å, and 2 La atoms have moved 0.7 Å away from it. At a charge of +2, it has 4 O at 1.98 Å. At a charge of 0, it has 2 O at 1.91 to 2.01 Å and 1 Al at 2.18 Å, and one O atom has moved 1.1 Å away from it.", "The defect's own relaxation in DD-RSH-CAM gained 0.12 eV at +4, 0.28 eV at +3, 0.05 eV at +2, 0.03 eV at +1 and 0.04 eV at 0.", "The following capture's numbers are only for information, and aren't settled, since one of its two states isn't counted as stable. At a charge of 0 the defect can capture a hole from the valence-band top, which frees 4.13 eV. The atoms then move, by 18.7 amu^½ Å in mass-weighted distance, and give 2.59 eV to phonons, so the emission peaks at 1.54 eV. Of that relaxation, 0.39 eV is the correction for the cell's size, mostly for the ions' polarisation beyond it. The motion and its forces are only those within the cell. By the forces that set off that motion, the phonons' mean energy is 31 meV, and so the Huang–Rhys factor is 84. That makes the band 0.67 eV wide at half its height in the cold, and 0.91 eV at 300 K. The two states' parabolas cross 0.23 eV up, which is the classical barrier to capture without light. Any error in DD-RSH-CAM's gap passes into these energies. This capture is at the level (+1/0), 4.13 eV above the valence-band top and 2.28 eV below the conduction-band bottom. That isn't among the levels above, since the state at a charge of +1 misses being stable by 0.14 eV where it comes nearest. In that state, with one unpaired electron and 58% of the atoms' spin on one Pt, it has 4 O at 2.05 to 2.18 Å.", "Where Pt has a partly filled d or f shell, its levels are less sure, since its starting structures and spins come from semilocal functionals, and a hybrid too can misplace such a shell. Much of the conduction-band bottom lies on La, whose 4f levels r²SCAN misplaces, so the defect's levels are less sure than usual. No run was made at a negative charge, since the search stops where PBEsol shows no level of the defect's own for more electrons, so such a state isn't ruled out. That near the valence-band top, and at so high a charge, (+4/+3) may not lie in the gap at all, given the error of the correction for the cell's size.", "In the study in r²SCAN, the last hole at a charge of +4 and +3 is bound hardly more deeply, if at all, than one that traps itself in the perfect crystal, which gains 0.36 eV with its self-interaction avoided. So it may belong or pass to the host, and those charges may not be stable. In our tests on oxides of Zn, Cd or main-group metals, DD-RSH-CAM's gap was usually wider than the measured one, in nine of them by 0.7 eV on average. So this gap may be too wide, and levels may lie nearer one edge or both than is given.", "The search can miss holes that are trapped on separate anions, and the hybrid was given a further start for them only where its notes say so, on one choice of atoms. So a state with several holes may lie lower than any here, by some tenths of an eV or more, which would move or add levels on the valence band's side."]}, "run_times": ["HSE06 single point, with a search for lower states, in our DFT code, 2 runs (80 to 81 atoms): 240 to 511 s each on 8 vCPUs (AMD EPYC).", "HSE06 relaxation, with a search for lower states, in our DFT code, 6 runs (80 to 81 atoms): 300 to 1,964 s each on 8 vCPUs (AMD EPYC, Intel Xeon).", "HSE06 band edges of the host in our DFT code (10 atoms): 9 s on 16 vCPUs (AMD EPYC).", "HSE06 relaxation of the host's own cell in our DFT code (10 atoms): 35 s on 8 vCPUs (Intel Xeon).", "HSE06 band edges of the host in our DFT code (10 atoms): 36 s on 8 vCPUs (Intel Xeon).", "DD-RSH-CAM single point, with a search for lower states, in our DFT code, 2 runs (80 to 81 atoms): 349 to 1,576 s each on 8 vCPUs (AMD EPYC, Intel Xeon).", "DD-RSH-CAM relaxation, with a search for lower states, in our DFT code, 6 runs (80 to 81 atoms): 354 to 2,915 s each on 8 vCPUs (AMD EPYC, Intel Xeon).", "DD-RSH-CAM band edges of the host in our DFT code (10 atoms): 19 s on 16 vCPUs (AMD EPYC).", "DD-RSH-CAM relaxation of the host's own cell in our DFT code (10 atoms): 54 s on 8 vCPUs (Intel Xeon).", "DD-RSH-CAM band edges of the host in our DFT code (10 atoms): 38 s on 8 vCPUs (AMD EPYC).", "HSE06 single point of a reference in our DFT code (1 atoms): 17 s on 8 vCPUs (AMD EPYC).", "r²SCAN single point, with a search for lower states, in our DFT code, 4 runs (80 to 81 atoms): 55 to 155 s each on 8 vCPUs (AMD EPYC, Intel Xeon).", "r²SCAN single point of a reference in our DFT code (1 atoms): 3 s on 8 vCPUs (AMD EPYC).", "G₀W₀ of the host in our DFT code (10 atoms): 9 s on 16 vCPUs (AMD EPYC).", "G₀W₀ of a doped supercell in our DFT code, 2 runs (81 atoms): 64 to 170 s each on 16 vCPUs (AMD EPYC)."]}